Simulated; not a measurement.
{"formula": "YCo3B2", "space_group": "P6/mmm", "property": "sound speeds, the Debye temperature, and rough estimates of the thermal conductivity", "method": {"name": "Christoffel's equation for sound, starting from the crystal as relaxed in revPBE", "program": "dft", "run_in": "revPBE", "by_quantity": ["Debye temperature, longitudinal speed of sound, transverse speed of sound: revPBE, from the elastic constants"], "in_general": "The elastic constants, from strained cells in the ground state's own method, give the speeds and the Debye temperature. Cahill's model gives the conductivity of a glass, and Slack's formula a rough one for the crystal, with no scattering calculated and the anharmonicity guessed from Poisson's ratio. In our test on 51 measured crystals, with r²SCAN's elastic constants, Slack's was typically off by a factor of 2.6, either way. The ground state's own program gives the stresses. Our own scripts fit the elastic constants to them, and apply the published formulas."}, "structure": {"cell": {"a": 5.031, "c": 3.026}, "sites": [["Y", "1a", 0, 0, 0], ["Co", "3g", 0.5, 0, 0.5], ["B", "2c", "1/3", "2/3", 0]], "relaxed_in": "revPBE", "starting_structure": "a measured one from the Crystallography Open Database"}, "values": {"longitudinal_sound_speed_of_a_polycrystal_in_km/s": 7.07, "shear_sound_speed_of_a_polycrystal_in_km/s": 4.1, "Debye_mean_of_the_sound_speeds_in_km/s": 4.54, "highest_sound_speed_in_any_direction_in_km/s": 7.22, "lowest_sound_speed_in_any_direction_in_km/s": 3.65, "acoustic_impedance_of_a_polycrystal_in_MRayl": 50.9, "Debye_temperature_from_the_elastic_constants_in_K": 607, "least_lattice_thermal_conductivity_at_300_K_by_Cahill's_model_in_W/(m_K)": 1.35, "lattice_thermal_conductivity_at_300_K_by_Slack's_formula_in_W/(m_K)": null}, "notes_on_the_results": {"notes": ["Sound, from the elastic constants by the DFT code's revPBE: in a polycrystal 7.07 km/s lengthwise and 4.10 in shear, from a bulk modulus of 199 GPa, a shear modulus of 121 GPa and a density of 7.19 g/cm³. Its acoustic impedance is 50.9 MRayl.", "The three waves' speeds in km/s are 7.17, 4.41 and 4.20 along a; 6.47, 4.20 and 4.20 along c. Over all directions they range from 3.65 to 7.22.", "Debye temperature: 607 K, from a mean speed of 4.54 km/s, which is over the single crystal's directions and weights the slowest waves most.", "Cahill's model gives 1.35 W/(m K) at 300 K for the conductivity that its lattice would have as a glass, which is roughly the least that it could have.", "In revPBE it is a metal, whose electrons carry and scatter heat, so Slack's estimate is left out."]}, "run_times": {"this_calculation": ["revPBE relaxation in a fixed cell for the elastic constants, 4 runs (6 atoms, 4,312 k-points): from 2 s (1 step) to 22 s (3 steps) on 16 vCPUs, summing to 48 s."]}}